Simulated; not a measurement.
{"material": "amorphous SiO₂/largely crystalline HfO₂ with an oxide layer of 75% P and 25% Zr", "family": "dipole layers between amorphous silica and largely crystalline hafnia", "design": {"dopant": "Zr", "codopant": "P", "share": 75}, "added_cations_1e14_per_cm2": {"P": 5.44, "Zr": 1.81}, "method": "Learned potentials made this structure. NEP89 quenched the two films, and PET-MAD relaxed them, and then, with every mass set to 25 u, melted the middle of the stack at 5000 K, held it at 3200 K for 4.5 ps, cooled it to 1400 K in 9 ps and then to 100 K, and relaxed it. r²SCAN at 500 eV (PAW, Γ point, dipole correction) then relaxed it for up to 12 steps, towards 0.12 eV/Å. Atoms tagged 0 stayed where the potentials put them, and those tagged 2 moved as one body. The undoped stacks' and crystalline oxides' values were calculated beforehand in the DFT code, with the same PAW files. A threshold shift is the vacuum step of a blank, which is the same stack with a layer of HfO₂, less this stack's. In trials with P alone, no chain of bonds joined the silica to the hafnia in 3 of 16 cells. The shift of such a cell is that of two separate faces with the oxide between them, and not of a bonded gate stack.", "check_against_measurements": "This method missed its check: for six elements, differences between mean shifts were 0.32 V off, where 0.25 was allowed and predicting no change gives 0.44. That supports a large change's direction, and not its size. The other quantities are unchecked. No measured shift was compared for P. No measured shift was compared for Zr.", "limits": "There is no silicon channel, gate metal or fixed charge, and the layer was put at the interface by hand. The potentials have no explicit long-range electrostatics. PET-MAD's energies favour large dipoles more than r²SCAN's do, so it probably exaggerates differences between layers. The slab's free faces can set its gap. The melt's height is fixed by an assumed volume for each oxide, which the added thickness mostly repeats.", "note": "This is one small glass. Its step scatters from glass to glass by 0.6 to 1.2 V, depending on the layer, so only the mean of many is a prediction. A state's shares are as the DFT code divides it among the atoms, and another division would give other shares.", "zero_of_the_shifts": "The blank only adds HfO₂ to HfO₂, which should shift nothing, yet its vacuum step lies 0.26 ± 0.05 V from that of the stack with no layer, for an unknown cause. So the zero of these shifts is unsure by about that much, and those from the blank were mostly more negative than the measured ones.", "threshold_shift_of_all_cells_V": {"mean": -0.471, "standard_error": 0.108, "cells": 128, "mean_from_the_stack_with_no_layer": -0.206}, "r2SCAN": {"vacuum_step_hafnia_less_silica_eV": 1.312, "slab_gap_eV": 1.898, "highest_filled_state_shares": {"O": 0.94, "Si": 0.0, "Hf": 0.06, "P": 0.0, "Zr": 0.0}, "lowest_empty_state_shares": {"O": 0.54, "Si": 0.46, "Hf": 0.0, "P": 0.0, "Zr": 0.0}, "threshold_shift_V": -2.28, "largest_force_left_eV_per_angstrom": 1.296, "dopants": {"P": {"effective_coordination_number": 3.88, "oxygen_bond_angstrom": 1.543, "share_of_its_oxygens_on_Si": 0.09, "share_of_its_oxygens_on_Hf": 0.64}, "Zr": {"effective_coordination_number": 4.81, "oxygen_bond_angstrom": 2.042, "share_of_its_oxygens_on_Si": 0.45, "share_of_its_oxygens_on_Hf": 0.18}}, "Si_O_Si_bridges": 42, "oxygens_on_one_Si": 11, "O_O_bonds": 0}, "structure_from_the_learned_potentials": {"cell_angstrom": [10.5, 10.5, 30.0], "elements": "O O O Si O O Si O O Si Si Si O O Si Si O Si O Si O Si Si Si O O Si O Si O O O Si Si O O Si O O Si O O Si O O O O O O O O O O Si O Si Si O O Si O O O O O O O O Si O O O O Hf Hf O O O O O O O O Hf Hf O O Hf O O O Hf O O O O Hf Hf O O O O Hf O Hf O O O Hf O Hf Hf O O O O O Hf Hf Hf O O O Hf Hf O O Hf O Hf O O O Hf O Hf O O O O Hf O Hf O O O O O O P O O O O O O P O O O P O O O Zr O P Zr P P O", "tags": "011011110011110001000010000011011101011110111101000011001110011110001010212112212221211212111111112222111222212212111221122122111222221121122211111111111111111111111111111", "positions_angstrom": [[9.99, 1.163, 5.27], [6.645, 1.291, 10.649], [2.863, 1.269, 11.55], [6.334, 0.602, 7.06], [10.389, 8.336, 9.194], [4.729, 7.214, 10.661], [8.505, 2.574, 13.955], [9.353, 8.084, 16.871], [8.33, 4.993, 7.763], [7.31, 4.896, 9.027], [10.078, 1.312, 8.872], [3.369, 10.241, 11.212], [10.412, 8.603, 11.658], [8.298, 2.185, 12.341], [10.016, 8.405, 7.651], [2.273, 7.023, 6.881], [2.165, 5.665, 5.982], [5.869, 7.658, 9.626], [5.89, 4.426, 8.347], [10.462, 2.546, 6.06], [2.137, 4.033, 8.052], [7.879, 7.685, 5.837], [4.408, 5.757, 11.295], [8.198, 4.75, 6.146], [9.816, 9.944, 7.15], [5.176, 10.099, 6.508], [4.969, 8.501, 6.73], [7.59, 0.715, 6.042], [7.822, 2.376, 10.836], [6.933, 6.443, 9.406], [8.616, 7.689, 7.275], [1.722, 3.586, 12.305], [1.631, 5.147, 11.856], [9.838, 7.205, 12.359], [2.608, 6.528, 8.406], [7.604, 3.919, 10.307], [9.007, 10.452, 5.825], [3.04, 5.893, 12.15], [3.896, 4.809, 10.026], [6.192, 10.423, 9.906], [1.828, 8.115, 14.013], [3.49, 7.952, 6.286], [3.295, 8.782, 14.0], [8.494, 6.569, 11.745], [8.926, 1.943, 9.687], [3.401, 10.003, 15.064], [8.546, 9.016, 5.074], [0.896, 1.284, 16.39], [6.987, 0.029, 8.425], [0.841, 7.789, 6.93], [8.214, 6.169, 5.303], [1.482, 3.083, 5.699], [3.741, 9.45, 12.551], [2.648, 2.337, 12.763], [6.249, 7.796, 5.992], [5.566, 3.624, 6.948], [2.532, 5.116, 9.196], [6.678, 8.926, 10.298], [0.343, 0.257, 9.718], [2.477, 4.132, 6.467], [10.492, 2.224, 7.642], [2.139, 1.671, 14.086], [4.578, 10.42, 10.118], [2.199, 9.349, 10.476], [5.701, 5.256, 12.094], [5.664, 2.043, 7.26], [4.088, 3.887, 6.32], [4.992, 8.235, 8.319], [0.612, 9.201, 10.35], [6.736, 4.058, 5.899], [1.318, 5.116, 10.249], [9.41, 3.754, 5.716], [3.583, 0.474, 22.913], [6.325, 2.383, 19.728], [2.17, 5.731, 23.398], [5.88, 10.012, 17.771], [9.855, 1.701, 14.412], [8.791, 2.232, 24.877], [8.793, 9.228, 24.878], [10.099, 9.558, 20.657], [1.055, 0.481, 23.112], [6.306, 3.982, 23.113], [0.733, 9.232, 24.924], [3.444, 7.401, 20.77], [10.087, 0.48, 24.505], [10.19, 7.397, 19.19], [7.42, 2.126, 15.058], [2.171, 9.231, 23.398], [3.396, 5.928, 17.007], [8.792, 5.732, 24.88], [7.9, 1.228, 18.978], [8.974, 3.969, 20.846], [7.794, 5.845, 21.153], [7.58, 2.247, 21.348], [0.161, 5.637, 16.027], [4.982, 1.235, 20.504], [5.18, 6.295, 15.514], [4.444, 4.04, 17.78], [8.834, 7.475, 22.92], [3.541, 9.229, 24.871], [8.835, 0.476, 22.921], [0.732, 2.232, 24.925], [8.972, 7.932, 20.851], [5.238, 4.181, 19.627], [2.811, 1.106, 15.893], [6.307, 0.483, 23.112], [3.581, 3.978, 22.914], [1.053, 3.981, 23.11], [4.834, 7.481, 24.499], [8.909, 5.764, 17.752], [7.423, 9.232, 23.405], [2.169, 2.232, 23.397], [5.902, 2.567, 17.672], [5.98, 2.231, 24.926], [2.847, 3.46, 18.674], [3.598, 5.067, 14.644], [0.026, 5.064, 20.727], [4.834, 0.48, 24.498], [10.087, 3.98, 24.504], [8.959, 0.649, 20.702], [1.772, 7.89, 16.781], [1.056, 7.48, 23.111], [6.308, 7.482, 23.114], [1.63, 3.992, 20.199], [4.834, 3.981, 24.498], [5.981, 5.731, 24.926], [0.531, 4.414, 18.253], [7.824, 2.168, 17.045], [9.223, 3.586, 16.738], [7.421, 2.232, 23.404], [3.539, 2.229, 24.868], [3.541, 5.732, 24.869], [0.734, 5.73, 24.924], [10.086, 7.48, 24.503], [7.739, 3.965, 19.264], [6.584, 5.776, 19.387], [3.583, 7.477, 22.913], [2.247, 2.206, 21.17], [10.123, 2.316, 20.53], [8.832, 3.979, 22.921], [7.422, 5.732, 23.406], [5.981, 9.233, 24.925], [3.264, 0.494, 20.846], [7.645, 9.321, 21.276], [9.04, 0.633, 16.588], [4.094, 9.372, 19.582], [6.892, 6.676, 14.685], [0.048, 9.859, 15.055], [7.813, 7.559, 18.93], [2.877, 7.257, 17.56], [2.521, 5.62, 21.188], [5.85, 5.61, 17.423], [2.472, 9.182, 21.359], [8.616, 4.172, 13.82], [4.158, 2.984, 13.222], [2.504, 7.11, 19.006], [10.195, 0.714, 15.601], [3.439, 0.244, 17.698], [5.828, 4.284, 14.733], [5.226, 6.868, 20.26], [4.498, 9.672, 18.113], [4.158, 8.222, 17.394], [3.994, 2.882, 15.781], [4.396, 7.72, 14.468], [0.305, 7.79, 15.295], [9.459, 7.482, 13.888], [10.088, 4.801, 17.154], [7.406, 5.617, 13.173], [4.392, 3.787, 14.534], [9.132, 7.293, 18.118], [0.461, 6.027, 12.46]]}, "structure_after_r2SCAN": {"cell_angstrom": [10.5, 10.5, 30.0], "elements": "O O O Si O O Si O O Si Si Si O O Si Si O Si O Si O Si Si Si O O Si O Si O O O Si Si O O Si O O Si O O Si O O O O O O O O O O Si O Si Si O O Si O O O O O O O O Si O O O O Hf Hf O O O O O O O O Hf Hf O O Hf O O O Hf O O O O Hf Hf O O O O Hf O Hf O O O Hf O Hf Hf O O O O O Hf Hf Hf O O O Hf Hf O O Hf O Hf O O O Hf O Hf O O O O Hf O Hf O O O O O O P O O O O O O P O O O P O O O Zr O P Zr P P O", "tags": "011011110011110001000010000011011101011110111101000011001110011110001010212112212221211212111111112222111222212212111221122122111222221121122211111111111111111111111111111", "positions_angstrom": [[9.99, 1.163, 5.27], [6.986, 1.254, 10.615], [2.93, 1.537, 11.616], [6.334, 0.602, 7.06], [10.479, 8.38, 9.187], [4.666, 7.249, 10.617], [8.347, 2.844, 14.157], [9.39, 8.647, 16.973], [8.33, 4.993, 7.763], [7.31, 4.896, 9.027], [10.209, 1.606, 9.071], [3.395, 10.485, 11.282], [10.416, 8.785, 11.658], [8.115, 2.415, 12.544], [10.016, 8.405, 7.651], [2.273, 7.023, 6.881], [2.165, 5.665, 5.982], [5.858, 7.669, 9.635], [5.89, 4.426, 8.347], [10.462, 2.546, 6.06], [2.137, 4.033, 8.052], [7.879, 7.685, 5.837], [4.333, 5.81, 11.286], [8.198, 4.75, 6.146], [9.816, 9.944, 7.15], [5.176, 10.099, 6.508], [4.969, 8.501, 6.73], [7.59, 0.715, 6.042], [7.919, 2.514, 10.985], [6.926, 6.455, 9.4], [8.616, 7.689, 7.275], [1.565, 3.761, 12.198], [1.52, 5.336, 11.824], [9.82, 7.472, 12.509], [2.608, 6.528, 8.406], [7.535, 3.972, 10.328], [9.007, 10.452, 5.825], [2.968, 6.005, 12.14], [3.817, 4.811, 10.053], [6.266, 10.468, 9.944], [1.871, 8.427, 14.164], [3.49, 7.952, 6.286], [3.298, 9.17, 14.132], [8.418, 6.865, 11.989], [9.327, 2.375, 10.083], [3.395, 10.488, 15.072], [8.546, 9.016, 5.074], [0.779, 1.735, 16.535], [6.987, 0.029, 8.425], [0.841, 7.789, 6.93], [8.214, 6.169, 5.303], [1.482, 3.083, 5.699], [3.738, 9.682, 12.611], [2.574, 2.645, 12.784], [6.249, 7.796, 5.992], [5.566, 3.624, 6.948], [2.479, 5.138, 9.203], [6.652, 8.939, 10.307], [0.268, 0.304, 9.675], [2.477, 4.132, 6.467], [10.492, 2.224, 7.642], [1.961, 2.018, 14.075], [4.668, 10.63, 10.226], [2.227, 9.608, 10.495], [5.644, 5.337, 12.045], [5.664, 2.043, 7.26], [4.088, 3.887, 6.32], [4.992, 8.235, 8.319], [0.649, 9.306, 10.345], [6.736, 4.058, 5.899], [1.233, 5.28, 10.201], [9.41, 3.754, 5.716], [3.795, 1.397, 23.153], [6.478, 3.367, 20.035], [2.382, 6.654, 23.638], [6.023, 11.245, 17.566], [9.702, 2.015, 14.595], [9.003, 3.155, 25.117], [9.005, 10.151, 25.118], [10.251, 10.441, 20.774], [1.267, 1.404, 23.352], [6.518, 4.905, 23.353], [0.945, 10.155, 25.164], [3.588, 8.239, 21.016], [10.299, 1.403, 24.745], [10.189, 8.089, 19.332], [7.21, 2.408, 15.197], [2.383, 10.154, 23.638], [3.574, 6.931, 17.225], [9.004, 6.655, 25.12], [7.948, 2.056, 19.263], [9.121, 4.923, 21.094], [7.963, 6.841, 21.336], [7.797, 3.162, 21.594], [-0.091, 6.019, 16.398], [5.2, 2.308, 20.998], [5.231, 6.724, 15.62], [4.442, 4.925, 18.147], [9.046, 8.398, 23.16], [3.753, 10.151, 25.111], [9.047, 1.399, 23.161], [0.945, 3.155, 25.165], [9.123, 8.806, 21.067], [5.249, 5.131, 19.882], [2.664, 1.556, 15.879], [6.519, 1.406, 23.352], [3.794, 4.901, 23.154], [1.266, 4.904, 23.35], [5.046, 8.404, 24.739], [8.637, 6.484, 18.009], [7.635, 10.155, 23.645], [2.381, 3.155, 23.637], [5.79, 3.381, 18.012], [6.193, 3.154, 25.166], [2.689, 4.646, 18.911], [3.52, 5.498, 14.979], [0.173, 6.042, 21.075], [5.046, 1.403, 24.738], [10.299, 4.903, 24.744], [9.143, 1.549, 20.977], [1.942, 8.794, 16.888], [1.268, 8.403, 23.351], [6.52, 8.405, 23.354], [1.619, 4.787, 20.549], [5.046, 4.903, 24.738], [6.193, 6.653, 25.166], [-0.058, 4.824, 18.691], [7.397, 2.289, 17.228], [8.662, 4.101, 17.051], [7.633, 3.155, 23.644], [3.752, 3.152, 25.108], [3.754, 6.655, 25.109], [0.946, 6.653, 25.164], [10.299, 8.403, 24.744], [7.734, 4.91, 19.664], [6.717, 6.696, 19.552], [3.796, 8.399, 23.153], [2.444, 3.072, 21.412], [10.329, 3.265, 20.891], [9.044, 4.902, 23.161], [7.634, 6.654, 23.646], [6.193, 10.156, 25.166], [3.523, 1.409, 21.1], [7.841, 10.223, 21.505], [8.937, 0.969, 16.777], [4.528, 10.575, 19.654], [6.903, 7.024, 14.646], [0.05, 10.243, 15.231], [7.827, 8.5, 19.042], [3.092, 8.298, 17.722], [2.672, 6.541, 21.427], [5.914, 6.309, 17.547], [2.758, 10.081, 21.541], [8.518, 4.426, 13.965], [3.948, 3.492, 13.292], [2.722, 8.283, 19.178], [10.092, 1.068, 15.802], [3.542, 1.189, 17.717], [5.728, 4.703, 14.706], [5.372, 7.806, 20.416], [4.706, 10.761, 18.142], [4.386, 9.275, 17.527], [3.96, 3.193, 15.797], [4.46, 8.194, 14.651], [0.373, 8.159, 15.54], [9.668, 7.897, 14.036], [9.645, 5.228, 17.481], [7.25, 5.781, 13.245], [4.267, 4.2, 14.665], [9.108, 7.998, 18.285], [0.386, 6.236, 12.448]]}, "run_times": ["melt and quench of 2 cells with the learned potential PET-MAD, 64 runs (171 atoms): 2,041 to 5,690 s each on 4 vCPUs (AMD EPYC, Intel Xeon).", "r²SCAN relaxation, 128 runs (171 atoms): 149 to 889 s each on 16 vCPUs (AMD EPYC, Intel Xeon).", "HSE06 single point, 4 runs (171 atoms): 454 to 640 s each on 16 vCPUs (AMD EPYC, Intel Xeon)."]}